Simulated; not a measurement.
{"formula": "LaMg2Sn2", "space_group": "I4/mmm", "property": "Bader charges", "method": {"name": "r²SCAN, with Bader's analysis of the density", "program": "our DFT code", "known_error": "In our tests on over 100 crystals, our DFT code's and VASP's mean charges of an element differed by 0.01 e in the median, and by about 0.3 e at most, in perchlorates, where our DFT code's match a calculation with all the electrons."}, "notes": ["A Bader charge is not an oxidation state: in a salt it's usually smaller, and in an alloy it also counts how the atoms share the space.", "Our own script averages the atoms' charges, and gives any maximum of the density on a bond between two like atoms of a non-metal or metalloid to those atoms.", "Electrons between the atoms, as in an electride, count as an atom's unless the density has a maximum there.", "The values leave out spin–orbit coupling."], "caution": "The crystal's structure or ground state is in some doubt; see the notes after the results.", "structure": {"cell": {"a": 4.579, "c": 12.764}, "sites": [["La", "2a", 0, 0, 0], ["Mg", "4d", 0, 0.5, 0.25], ["Sn", "4e", 0, 0, 0.3879]], "relaxed_in": "r²SCAN", "starting_structure": "a calculated one from the Alexandria database"}, "values": {"mean_charges_e": {"La": 1.44, "Mg": 1.46, "Sn": -2.18}, "mean_basin_volumes_Å3": {"La": 26.8, "Mg": 7.8, "Sn": 45.6}}, "ground_state": {"method": "r²SCAN", "program": "our DFT code", "energy_above_hull_meV_per_atom": 35, "magnetic_order": "none"}, "notes_on_the_results": {"notes": ["The remaining notes are on the crystal's structure and ground state.", "Learned potentials relaxed some other structures of this formula and put them higher, and DFT didn't calculate them, so one may still be lower."]}, "run_times": {"this_property": ["Our DFT code, r²SCAN single point with Bader charges (5 atoms, 800 k-points): 10 s on 4 vCPUs (AMD EPYC)."]}}